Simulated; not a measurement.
{"formula": "Nd2NiO4", "space_group": "I4/mmm", "property": "orbital make-up of the electronic states", "method": {"name": "r²SCAN+U (U = 2.4 eV on Ni), with Löwdin's projections of the states", "program": "our DFT code", "known_error": "In our tests on eleven compounds of Cr to Ni, VASP's U, which acts on other orbitals than our DFT code's, gave the d states 1 to 9 points more of the valence edge, in one made the lowest empty state another band's, and moved the d states' centre up by up to 0.4 eV and the anion's p down by up to 0.6 in the five where those were compared, while another choice of orbitals often changes a share by 10 to 60% of itself."}, "notes": ["Our DFT code projects the states on free atoms' orbitals, made orthogonal by Löwdin's method, and our own script averages over energy, so counts and shares are approximate.", "A shell's centre is the mean energy of the middle 80% of its filled states, over all its element's atoms, and its marks are the means around their 10% and 90% points. Its count includes its share of the bonds, so a formally empty shell has one too.", "What a shell has below the lowest energy that is counted, as in the 2s bands of N, O and F, is left out, so its count can be short.", "Energies are from the valence-band top, and states are counted down to −12 eV. A shell may have gaps between its marks, so its centre is a mean and needn't be a level. Weight in a distant band can pull a mark far out, and the centre too.", "The U lowers the filled states of the shell that it acts on and raises the empty ones, so these figures depend on its size.", "The shares of the highest filled and the lowest empty state are means over any states that are degenerate with them. Those within 0.3 eV can differ, since a flatter band nearby can outweigh that state.", "The rest of the states lies in shells that aren't named, such as most elements' outer s, or in no orbital, as between the atoms. Most metals' empty p shells aren't projected on, so their neighbours' counts and shares take in part of that weight.", "The d shell of Nd is wide enough to take in part of the neighbours' states, so its weight in the filled states can be too high.", "The remaining notes are on the crystal's structure and ground state.", "Nd is calculated as trivalent, with its 4f electrons held in the core, so their moment and levels are left out. Its PAW file is pslibrary's, regenerated with an added f projector that was set by agreement with VASP.", "In our tests on oxides of divalent Mn or Ni, the gap in r²SCAN with a U was mostly too narrow, by up to 1.8 eV.", "r²SCAN+U can choose the wrong magnetic order, or give one to a crystal that really has none."], "caution": "The crystal's structure or ground state is in some doubt; see the notes after the results.", "values": {"filled_shells": {"Nd 5d": {"electrons_per_atom": 1.3, "centre_eV": -3.82, "lower_mark_eV": -5.5, "upper_mark_eV": -2.0}, "Ni 3d": {"electrons_per_atom": 8.2, "centre_eV": -2.91, "lower_mark_eV": -5.7, "upper_mark_eV": -0.9}, "O 2p": {"electrons_per_atom": 5.0, "centre_eV": -3.37, "lower_mark_eV": -5.6, "upper_mark_eV": -1.5}}, "shares_within_0.3_eV_of_the_valence_band_top_percent": {"O 2p": 56, "Ni 3d": 39, "the rest": 4}, "shares_within_0.3_eV_of_the_conduction_band_bottom_percent": {"Nd 5d": 91, "O 2p": 2, "the rest": 7}, "shares_of_the_highest_filled_state_percent": {"O 2p": 61, "Ni 3d": 36, "the rest": 3}, "shares_of_the_lowest_empty_state_percent": {"Nd 5d": 92, "the rest": 7}}, "structure": {"cell": {"a": 3.832, "c": 12.301}, "sites": [["Nd", "4e", 0, 0, 0.3646], ["Ni", "2a", 0, 0, 0], ["O", "4c", 0, 0.5, 0], ["O", "4e", 0, 0, 0.1776]], "relaxed_in": "r²SCAN+U (U = 2.4 eV on Ni)", "starting_structure": "a calculated one from the Materials Project"}, "ground_state": {"method": "r²SCAN+U", "program": "our DFT code", "energy_above_hull_meV_per_atom": 46, "magnetic_order_without_4f_moments": "antiferromagnetic"}, "notes_on_the_results": {"notes": ["The remaining notes are on the crystal's structure and ground state.", "Another structure of this formula, a measured one (COD 1006025) in space group Cmce, lies 17 meV per atom below the crystal."]}, "run_times": {"this_property": ["Our DFT code, r²SCAN+U single point with density of states (14 atoms, 5×5×5 k-mesh, 1,210-point k-mesh for the density of states, spin-polarised): 31 s on 16 vCPUs (AMD EPYC)."]}}